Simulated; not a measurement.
{"conductor": "Al3Sc (L12)", "boundary": "Σ11 (113)[1-10] symmetric tilt boundary", "disorientation_deg": 50.5, "guest": "Ti in place of Sc", "series": ["The resistance that guests add to the Σ11 (113)[1-10] symmetric tilt boundary of Al3Sc (L12)", "The resistance that Ti adds to conductors' grain boundaries"], "method": "Landauer transmission at zero bias between two semi-infinite perfect crystals, from plane-wave PAW DFT in our DFT code, in r²SCAN, PBEsol and LAK (the meta-GGA of Lebeda, Aschebrock and Kümmel), all on one structure. The junction's potential comes from a slab of 156 atoms, with about 15 Å or more of each crystal, k-points that span 38 Å or more, a Gaussian smearing of 0.1 eV and no search for lower electronic states. Each crystal's potential comes from a bulk run of its own. The plane waves fade out smoothly around 360 eV in r²SCAN, 330 eV in PBEsol and 570 eV in LAK. The conductance per area, G, is averaged over the electrons' energies at 300 K, with the atoms at rest, and is summed over 569 inequivalent k-points in r²SCAN, which the program refined. With G₁ and G₂ the perfect crystals' ballistic conductances, the specific resistance is 1/G − (1/G₁ + 1/G₂)/2, a formula that takes the arriving electrons' directions to be randomised. 1 fΩ m² is 10⁻¹⁵ Ω m². Those sizes and methods are of the cell with 1.81 guests per nm². The clean boundary has the same cutoffs, in its own repeat.", "structure_found_by": "The clean boundary is flat, ordered and at 0 K. 1,468 trials on interatomic potentials, ranked by the learned potential PET-MAD, proposed its forms, at the crystal's own composition. r²SCAN relaxed the best in a periodic bicrystal, whose boundaries are about 14 Å apart, and this is the lowest that ended soundly, or the simplest that ties with it. It was then set between two perfect crystals at r²SCAN's lattice, which were held at the offset of that bicrystal's grains, and r²SCAN relaxed the 19 Å between them again, in a slab with about 7 Å or more of each. At 0.9 guests per nm², a learned potential proposed the guest's sites, r²SCAN relaxed 4 of them, and the lowest sound one was taken. Each denser cell starts from that site in a smaller repeat, with no new search, so it needn't be the lowest form at its coverage, and whether it would form wasn't calculated. Every cell was relaxed as a bicrystal with guests at one of its two boundaries, whose grains could part and slide, and then between perfect crystals as the clean one was. The guests are an ordered array, and not a random one. The dilute guest had no moment over 0.1 μB, so no cell has spin.", "tests": "On 15 ordered grain boundaries in 11 conductors, 25 Å of each crystal in the slab changed the resistance by at most 0.5%. Relaxing a region about 10 Å thicker around each of those boundaries changed its resistance by at most 2%. As a second code, SIESTA with TBtrans repeated 200 of our smaller ordered boundaries in PBEsol, on the same structures and by the same formula. Of those, 95 had a guest, and 183 were drawn at random. It gave no result on 2 more. Our DFT code's whole resistance differed from SIESTA's by a median 1.3%, and by at most 20%. In seven null tests, in which the guest was the host's own atom in a shaken supercell, the resistance came within 1.5% of the clean boundary's, and our margin for a real change is twice that. Without the refined run, what the guests add in the main method moved by a median 0.2% of the clean boundary's resistance, and by at most 3%, in 51 cells of 19 cases. A null test at copper's coherent twin was then 3.6% off, so without that run the margin is 7% at a boundary that reflects under a tenth.", "lab_check": "We found no usable measurement of what a known amount of an impurity adds to a boundary's resistance. On elemental metals' clean boundaries this method missed its lab check, as in earlier studies, since real polycrystals resisted up to several times as much.", "the_dilute_site": {"about": "In r²SCAN, PBEsol and RPBE, on r²SCAN's structures, scaled to each method's lattice, at a fixed length and at 0 K. A negative energy favours the boundary over the guest's lowest such site in the bulk. In 20 tests, twice the area moved such an energy by about 0.04 eV on average (3 to 6% of the mean size), and by 0.2 eV at most. The lab check above isn't of these energies.", "sort": "in place of Sc", "distance_from_the_boundary's_plane_A": 1.55, "segregation_energy_eV": {"r²SCAN": -0.18, "PBEsol": -0.18, "RPBE": -0.17}}, "by_coverage": [{"guests_per_nm2": 0.9, "guests'_spacing_along_their_rows_and_between_those_A": [10.0, 11.1], "doubts": ["Some of these results are doubtful; see the notes after them."], "results": {"r²SCAN": {"specific_resistance_fOhm_m2": 1.72, "conductance_per_fOhm_m2": 0.2887, "perfect_crystal's_ballistic_conductance_per_fOhm_m2": 0.572, "percent_of_channels_reflected": 49.5, "program's_estimate_of_the_k_sum's_error_in_the_conductance_percent": 0.7}, "PBEsol": {"specific_resistance_fOhm_m2": 1.71, "conductance_per_fOhm_m2": 0.2902, "perfect_crystal's_ballistic_conductance_per_fOhm_m2": 0.575, "percent_of_channels_reflected": 49.5, "program's_estimate_of_the_k_sum's_error_in_the_conductance_percent": 0.7}, "LAK": {"specific_resistance_fOhm_m2": 1.75, "conductance_per_fOhm_m2": 0.2859, "perfect_crystal's_ballistic_conductance_per_fOhm_m2": 0.571, "percent_of_channels_reflected": 49.9, "program's_estimate_of_the_k_sum's_error_in_the_conductance_percent": 0.6}}, "clean_boundary's_specific_resistance_fOhm_m2": {"r²SCAN": 1.74, "PBEsol": 1.71, "LAK": 1.78}, "added_resistance_fOhm_m2": {"r²SCAN": -0.02, "PBEsol": -0.01, "LAK": -0.03}, "added_as_percent_of_the_clean": {"r²SCAN": -1, "PBEsol": -1, "LAK": -2}, "agreement": "The change is within our margin of 3% in every method.", "in_r²SCAN": {"guest's_neighbours_within_1.25_times_its_shortest_bonds_A": {"Al": [2.72, 2.72, 2.78, 2.79, 2.8, 2.84, 2.84, 2.98, 2.98, 3.07], "Sc": [2.94]}, "widening_over_the_clean_boundary_A": -0.03, "grains'_slide_from_the_start_A": 0.01, "largest_change_in_a_distance_under_3.5_A_from_the_start_A": 0.01, "guest's_Bader_charge_e": 0.78}, "notes_on_the_results": {"doubts": ["In r²SCAN and PBEsol and LAK this cell or the clean one lacks the second, refined self-consistent run, so their difference is less sure."]}}, {"guests_per_nm2": 1.81, "guests'_spacing_along_their_rows_and_between_those_A": [5.8, 9.6], "doubts": ["Some of these results are doubtful; see the notes after them."], "results": {"r²SCAN": {"specific_resistance_fOhm_m2": 1.68, "conductance_per_fOhm_m2": 0.2919, "perfect_crystal's_ballistic_conductance_per_fOhm_m2": 0.573, "percent_of_channels_reflected": 49.0, "program's_estimate_of_the_k_sum's_error_in_the_conductance_percent": 0.8}, "PBEsol": {"specific_resistance_fOhm_m2": 1.68, "conductance_per_fOhm_m2": 0.2926, "perfect_crystal's_ballistic_conductance_per_fOhm_m2": 0.575, "percent_of_channels_reflected": 49.1, "program's_estimate_of_the_k_sum's_error_in_the_conductance_percent": 0.8}, "LAK": {"specific_resistance_fOhm_m2": 1.7, "conductance_per_fOhm_m2": 0.2893, "perfect_crystal's_ballistic_conductance_per_fOhm_m2": 0.571, "percent_of_channels_reflected": 49.3, "program's_estimate_of_the_k_sum's_error_in_the_conductance_percent": 0.7}}, "clean_boundary's_specific_resistance_fOhm_m2": {"r²SCAN": 1.74, "PBEsol": 1.71, "LAK": 1.78}, "added_resistance_fOhm_m2": {"r²SCAN": -0.06, "PBEsol": -0.03, "LAK": -0.07}, "added_as_percent_of_the_clean": {"r²SCAN": -3, "PBEsol": -2, "LAK": -4}, "agreement": "The change is within our margin of 3% in some of the methods.", "in_r²SCAN": {"guest's_neighbours_within_1.25_times_its_shortest_bonds_A": {"Al": [2.71, 2.71, 2.78, 2.79, 2.79, 2.9, 2.9, 2.96, 2.97, 3.08], "Sc": [2.93]}, "widening_over_the_clean_boundary_A": -0.05, "grains'_slide_from_the_start_A": 0.05, "largest_change_in_a_distance_under_3.5_A_from_the_start_A": 0.07, "guest's_Bader_charge_e": 0.77}, "notes_on_the_results": {"doubts": ["In r²SCAN and PBEsol and LAK this cell or the clean one lacks the second, refined self-consistent run, so their difference is less sure."]}}], "the_boundary": {"about": "In r²SCAN, for the clean boundary in the periodic bicrystal. A bond joins unlike atoms within 3.61 Å. An atom is disturbed if its neighbours lie, as a root mean square, over a tenth of the shortest bond from their places in either grain.", "lattice_constants_A": [4.087, 4.087, 4.087], "energy_J_m2": 0.538, "excess_volume_A3_per_A2": 0.29, "repeat's_area_A2": 55.4, "the_boundary's_plane_is": "a mirror", "disturbed_atoms_per_nm2": 21.7, "net_bonds_missing_per_nm2": 7.2, "shortest_distances_A": {"bicrystal": {"Al–Al": 2.71, "Al–Sc": 2.82, "Sc–Sc": 2.94}, "bulk": {"Al–Al": 2.89, "Al–Sc": 2.89, "Sc–Sc": 4.09}}}, "structure_at_1.81_guests_per_nm2": {"guest's_place_among_the_atoms_between_counted_from_0": 24, "repeat_in_the_plane_A": [[5.7793, 0.0, 0.0], [2.8897, 9.584, 0.0]], "lower_crystal": {"fills_the_heights_below_A": 4.458, "vectors_A": [[5.7793, 0.0, 0.0], [2.8897, 9.584, 0.0], [2.8897, 2.6138, 1.2322]], "atoms_A": [["Sc", 4.333, 5.663, 5.074], ["Al", 2.888, 6.099, 7.539], ["Al", 5.778, 6.099, 7.539], ["Al", 4.333, 8.277, 6.306]]}, "atoms_between_A": [["Al", 2.887, 0.866, 5.079], ["Al", 5.78, 0.866, 5.079], ["Al", 7.223, 5.658, 5.085], ["Sc", 4.333, 5.656, 5.083], ["Al", 5.78, 3.478, 6.313], ["Al", 2.887, 3.478, 6.313], ["Al", 4.334, 8.27, 6.311], ["Sc", 7.223, 8.268, 6.31], ["Al", 4.334, 1.3, 7.538], ["Al", 5.779, 6.09, 7.549], ["Al", 2.889, 6.09, 7.549], ["Sc", 1.444, 1.298, 7.552], ["Al", 2.882, 8.698, 8.772], ["Al", 5.785, 8.698, 8.773], ["Sc", 4.334, 3.918, 8.789], ["Al", 1.444, 3.906, 8.8], ["Al", 2.898, 1.742, 10.005], ["Al", 5.77, 1.742, 10.005], ["Sc", 7.224, 6.514, 10.016], ["Al", 4.334, 6.52, 10.035], ["Sc", 4.334, 9.169, 11.21], ["Al", 7.224, 9.14, 11.283], ["Al", 5.77, 4.344, 11.292], ["Al", 2.898, 4.344, 11.292], ["Ti", 4.334, 2.157, 12.269], ["Al", 2.902, 7.007, 12.466], ["Al", 5.767, 7.007, 12.466], ["Al", 1.444, 2.176, 12.481], ["Al", 0.025, 0.068, 13.775], ["Al", 2.865, 0.069, 13.775], ["Al", 4.335, 4.84, 13.781], ["Sc", 1.445, 4.774, 13.818], ["Al", 5.77, 7.037, 15.153], ["Al", 2.901, 7.036, 15.153], ["Sc", 4.336, 2.224, 15.198], ["Al", 1.446, 2.23, 15.241], ["Al", 7.225, 9.154, 16.329], ["Al", 2.894, 4.426, 16.346], ["Al", 5.778, 4.426, 16.346], ["Sc", 4.336, 9.208, 16.394], ["Al", 4.336, 6.57, 17.598], ["Sc", 7.226, 6.569, 17.618], ["Al", 2.9, 1.774, 17.631], ["Al", 5.772, 1.774, 17.631], ["Al", 1.446, 3.948, 18.823], ["Sc", 4.336, 3.96, 18.835], ["Al", 2.889, 8.75, 18.847], ["Al", 5.783, 8.75, 18.847], ["Sc", 1.447, 1.342, 20.089], ["Al", 5.782, 6.135, 20.08], ["Al", 2.891, 6.135, 20.08], ["Al", 4.336, 1.349, 20.095], ["Al", 5.785, 3.526, 21.315], ["Al", 2.888, 3.526, 21.315], ["Al", 4.336, 8.313, 21.315], ["Sc", 7.226, 8.317, 21.314], ["Al", 2.89, 0.91, 22.553], ["Al", 5.783, 0.91, 22.553], ["Al", 7.226, 5.705, 22.545], ["Sc", 4.336, 5.702, 22.547]], "upper_crystal": {"fills_the_heights_above_A": 23.17, "vectors_A": [[-5.7793, 0.0, 0.0], [-2.8897, -9.584, 0.0], [-2.8897, -2.6138, 1.2322]], "atoms_A": [["Sc", 4.337, 3.966, 18.858], ["Al", 5.782, 3.531, 21.322], ["Al", 2.892, 3.531, 21.322], ["Al", 4.337, 1.353, 20.09]]}}, "run_times": ["r²SCAN relaxation between two leads, in our DFT code (108 atoms): 16 s on one H200.", "r²SCAN relaxation of a bicrystal and its third vector, in our DFT code, 4 runs (88 to 176 atoms): 26 to 244 s each on 32 vCPUs (AMD EPYC, AMD EPYC 9755, Intel Xeon).", "r²SCAN relaxation between two leads, in our DFT code, 2 runs (108 to 216 atoms): 91 to 218 s each on 32 vCPUs (AMD EPYC).", "r²SCAN transmission in our DFT code, 2 runs (156 to 312 atoms): 109 to 284 s each on one H100.", "PBEsol transmission in our DFT code, 3 runs (156 to 312 atoms): 63 to 277 s each on one H100.", "LAK transmission in our DFT code, 2 runs (156 to 312 atoms): 139 to 587 s each on one H100.", "r²SCAN transmission in our DFT code (156 atoms): 1,434 s on 32 vCPUs (AMD EPYC 9755).", "LAK transmission in our DFT code (156 atoms): 2,196 s on 32 vCPUs (AMD EPYC 9755)."]}